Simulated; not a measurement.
{"material": "Al₀.₉₃₇₅Ga₀.₀₆₂₅As/Si₀.₀₃₁₂₅Ge₀.₉₆₈₇₅ on GaAs(110)", "family": "junctions between semiconductors of different families", "design": {"substrate": "GaAs", "face": "110", "first": "Al0.9375Ga0.0625As", "second": "Si0.03125Ge0.96875"}, "junction": "Al₀.₉₃₇₅Ga₀.₀₆₂₅As/Si₀.₀₃₁₂₅Ge₀.₉₆₈₇₅ on GaAs(110)", "substrate": "GaAs", "face": "110", "method": "VASP. Each layer is strained to the substrate's lattice and relaxed in r²SCAN+rVV10. Its band edges are HSE06's, plus the shift that spin–orbit coupling gives the valence edge in r²SCAN. A superlattice of the two, relaxed in r²SCAN, lines them up. An alloy's conduction edge is the centre of its lowest unfolded valley. Its valence edge comes from the centre of its cell's three top levels, split again by the standard three-band formula, with its parents' calculated splitting under this strain and the cell's own strength of spin–orbit coupling.", "check_against_measurements": {"summary": "Against 14 measured junctions between families, the barrier for holes missed by 0.38 eV on average and by up to 0.75. Ten have germanium or its tin alloy as one side, six of them from one laboratory, and all ten steps came out too large in size. Only two join a III–V to a II–VI, and both came out about 0.2 eV too small. The other two, with silicon and copper chloride, came out 0.6 eV too small, and silicon-rich layers were left out of these rules after that was seen. Ten were measured on (001), where the offset depends on the interface's make-up, and all were calculated on (110). Barriers for electrons missed by 0.34 on average, their changes were no better than predicting none, and the gaps weren't scored.", "properties": {"barrier for holes": {"bar": "missed, with values 0.38 eV off on average against a bar of 0.34, though its error in a change is 0.17 where predicting no change has 0.49", "least_change_taken_as_resolved": "0.65 eV"}}, "failed": {"barrier for electrons": "an error in a change of 0.34 eV, against a bar of 0.17 and 0.33 for predicting no change"}}, "limits": "The atoms are at rest and the interfaces abrupt. Each layer is taken as coherent and uniform, whether or not it could be grown so. This method's gaps are mostly too small, by up to about 0.3 eV in cubic III–V compounds, 0.5 in cubic II–VI ones and 0.9 in ZnO, so it can close a narrow gap that is really open. Real interfaces between families mix and dope each other, which is left out. Against the centre of the top levels in cells of 256 atoms, in r²SCAN without spin–orbit coupling, an alloy's valence edge was mostly within 0.04 eV, but up to 0.12 too low in alloys of very unlike anions, whose highest, partly localised level lay up to 0.18 above it. The small cell also mixes the valleys, so the conduction edge can lie 0.3 eV above the cell's lowest level, and is then uncertain by about 0.1.", "definition": "A barrier is the step in energy that a carrier meets in passing from the first layer into the second, as the mean of the superlattice's two interfaces. For electrons it is the second layer's conduction edge less the first's, and for holes the first layer's valence edge less the second's.", "barriers_eV": {"HSE06": {"electrons": -0.05, "holes": -1.201}, "HSE06 with spin–orbit coupling": {"electrons": -0.05, "holes": -1.195}}, "alignment_as_calculated": "of type I, with both carriers in the second layer, though its smaller barrier is near enough to zero for the method's error to change the type", "first_layer": {"material": "Al0.9375Ga0.0625As", "cell": "one special quasirandom structure of 32 atoms", "unstrained_a_by_Vegards_law_A": 5.665, "mean_strain_in_plane_percent": -0.25, "strain_along_growth_axis_percent": 0.17, "mean_tensile_stress_in_plane_GPa": -0.4, "mean_bond_lengths_A": {"Al–As": 2.45, "Ga–As": 2.453}, "band_gap_eV": {"HSE06": 2.058, "HSE06 with spin–orbit coupling": 1.964}, "HSE06_valleys_above_conduction_edge_eV": {"X": [0.01, 0.01, 0.0], "Δ": [0.15, 0.15, 0.13], "L": [0.78, 0.78, 0.74, 0.74], "Γ": [0.74]}, "splitting_of_top_two_valence_bands_from_its_parents_under_this_strain_eV": 0.021, "small_cells_own_highest_level_above_the_valence_edge_eV": -0.002, "structure_before_relaxing": {"cell_A": [[7.992, 0.0, 0.0], [0.0, 11.302, 0.0], [0.0, 0.0, 8.023]], "symbols": ["Al", "As", "Al", "As", "Al", "As", "Al", "As", "Al", "As", "Al", "As", "Al", "As", "Al", "As", "Al", "As", "Al", "As", "Al", "As", "Al", "As", "Al", "As", "Al", "As", "Al", "As", "Ga", "As"], "positions_A": [[0.0, 0.0, 1.003], [0.0, 1.413, 3.009], [1.998, 2.826, 3.009], [1.998, 4.238, 1.003], [0.0, 0.0, 5.015], [0.0, 1.413, 7.02], [1.998, 2.826, 7.02], [1.998, 4.238, 5.015], [0.0, 5.651, 1.003], [0.0, 7.064, 3.009], [1.998, 8.476, 3.009], [1.998, 9.889, 1.003], [0.0, 5.651, 5.015], [0.0, 7.064, 7.02], [1.998, 8.476, 7.02], [1.998, 9.889, 5.015], [3.996, 0.0, 1.003], [3.996, 1.413, 3.009], [5.994, 2.826, 3.009], [5.994, 4.238, 1.003], [3.996, 0.0, 5.015], [3.996, 1.413, 7.02], [5.994, 2.826, 7.02], [5.994, 4.238, 5.015], [3.996, 5.651, 1.003], [3.996, 7.064, 3.009], [5.994, 8.476, 3.009], [5.994, 9.889, 1.003], [3.996, 5.651, 5.015], [3.996, 7.064, 7.02], [5.994, 8.476, 7.02], [5.994, 9.889, 5.015]]}, "structure_after_relaxing": {"cell_A": [[7.992, 0.0, 0.0], [0.0, 11.302, 0.0], [0.0, 0.0, 8.025]], "symbols": ["Al", "As", "Al", "As", "Al", "As", "Al", "As", "Al", "As", "Al", "As", "Al", "As", "Al", "As", "Al", "As", "Al", "As", "Al", "As", "Al", "As", "Al", "As", "Al", "As", "Al", "As", "Ga", "As"], "positions_A": [[0.001, 0.001, 1.002], [-0.001, 1.41, 3.009], [1.998, 2.827, 3.009], [1.998, 4.238, 1.002], [0.001, 0.001, 5.017], [-0.0, 1.412, 7.022], [1.998, 2.827, 7.022], [1.998, 4.238, 5.017], [-0.002, 5.653, 1.004], [0.0, 7.062, 3.009], [1.998, 8.478, 3.009], [1.998, 9.888, 1.004], [-0.002, 5.653, 5.015], [0.003, 7.061, 7.022], [1.998, 8.481, 7.022], [1.998, 9.888, 5.015], [3.995, 0.001, 1.002], [3.997, 1.41, 3.009], [5.994, 2.827, 3.009], [5.994, 4.237, 1.003], [3.995, 0.001, 5.017], [3.996, 1.412, 7.022], [5.994, 2.827, 7.022], [5.994, 4.237, 5.016], [3.997, 5.653, 1.004], [3.995, 7.062, 3.009], [5.994, 8.475, 3.009], [5.994, 9.889, 1.006], [3.997, 5.653, 5.015], [3.993, 7.061, 7.022], [5.994, 8.477, 7.022], [5.994, 9.889, 5.013]]}}, "second_layer": {"material": "Si0.03125Ge0.96875", "cell": "one special quasirandom structure of 32 atoms", "unstrained_a_by_Vegards_law_A": 5.643, "mean_strain_in_plane_percent": 0.14, "strain_along_growth_axis_percent": -0.04, "mean_tensile_stress_in_plane_GPa": 0.2, "mean_bond_lengths_A": {"Ge–Ge": 2.448, "Si–Ge": 2.409}, "band_gap_eV": {"HSE06": 0.808, "HSE06 with spin–orbit coupling": 0.72}, "HSE06_valleys_above_conduction_edge_eV": {"L": [0.0, 0.0, 0.02, 0.02], "Γ": [0.15], "Δ": [0.23, 0.23, 0.23], "X": [0.4, 0.4, 0.39]}, "splitting_of_top_two_valence_bands_from_its_parents_under_this_strain_eV": 0.011, "small_cells_own_highest_level_above_the_valence_edge_eV": 0.0, "structure_before_relaxing": {"cell_A": [[7.992, 0.0, 0.0], [0.0, 11.302, 0.0], [0.0, 0.0, 7.974]], "symbols": ["Si", "Ge", "Ge", "Ge", "Ge", "Ge", "Ge", "Ge", "Ge", "Ge", "Ge", "Ge", "Ge", "Ge", "Ge", "Ge", "Ge", "Ge", "Ge", "Ge", "Ge", "Ge", "Ge", "Ge", "Ge", "Ge", "Ge", "Ge", "Ge", "Ge", "Ge", "Ge"], "positions_A": [[0.0, 0.0, 0.997], [0.0, 1.413, 2.99], [1.998, 2.826, 2.99], [1.998, 4.238, 0.997], [0.0, 0.0, 4.984], [0.0, 1.413, 6.977], [1.998, 2.826, 6.977], [1.998, 4.238, 4.984], [0.0, 5.651, 0.997], [0.0, 7.064, 2.99], [1.998, 8.476, 2.99], [1.998, 9.889, 0.997], [0.0, 5.651, 4.984], [0.0, 7.064, 6.977], [1.998, 8.476, 6.977], [1.998, 9.889, 4.984], [3.996, 0.0, 0.997], [3.996, 1.413, 2.99], [5.994, 2.826, 2.99], [5.994, 4.238, 0.997], [3.996, 0.0, 4.984], [3.996, 1.413, 6.977], [5.994, 2.826, 6.977], [5.994, 4.238, 4.984], [3.996, 5.651, 0.997], [3.996, 7.064, 2.99], [5.994, 8.476, 2.99], [5.994, 9.889, 0.997], [3.996, 5.651, 4.984], [3.996, 7.064, 6.977], [5.994, 8.476, 6.977], [5.994, 9.889, 4.984]]}, "structure_after_relaxing": {"cell_A": [[7.992, 0.0, 0.0], [0.0, 11.302, 0.0], [0.0, 0.0, 7.977]], "symbols": ["Si", "Ge", "Ge", "Ge", "Ge", "Ge", "Ge", "Ge", "Ge", "Ge", "Ge", "Ge", "Ge", "Ge", "Ge", "Ge", "Ge", "Ge", "Ge", "Ge", "Ge", "Ge", "Ge", "Ge", "Ge", "Ge", "Ge", "Ge", "Ge", "Ge", "Ge", "Ge"], "positions_A": [[-0.0, -0.001, 0.997], [-0.0, 1.39, 2.964], [1.993, 2.818, 2.987], [1.998, 4.239, 0.997], [0.0, -0.001, 4.986], [-0.0, 1.39, 7.008], [1.993, 2.818, 6.984], [1.993, 4.232, 4.986], [0.0, 5.65, 0.997], [-0.0, 7.065, 2.992], [1.993, 8.483, 2.987], [1.97, 9.913, 0.997], [-0.0, 5.65, 4.986], [0.0, 7.065, 6.98], [1.993, 8.483, 6.985], [1.997, 9.89, 4.986], [3.996, -0.001, 0.997], [3.996, 1.414, 2.991], [5.999, 2.818, 2.987], [5.994, 4.239, 0.997], [3.996, -0.0, 4.986], [3.996, 1.414, 6.981], [5.999, 2.818, 6.984], [5.999, 4.232, 4.986], [3.996, 5.651, 0.997], [3.996, 7.071, 2.988], [5.998, 8.483, 2.987], [6.021, 9.913, 0.997], [3.996, 5.65, 4.986], [3.996, 7.071, 6.984], [5.998, 8.483, 6.985], [5.994, 9.89, 4.986]]}}, "superlattice_before_relaxing": {"cell_A": [[7.992, 0.0, 0.0], [0.0, 11.302, 0.0], [0.0, 0.0, 32.005]], "symbols": ["Al", "As", "Al", "As", "Al", "As", "Al", "As", "Al", "As", "Al", "As", "Al", "As", "Al", "As", "Al", "As", "Al", "As", "Al", "As", "Al", "As", "Al", "As", "Al", "As", "Al", "As", "Ga", "As", "Al", "As", "Al", "As", "Al", "As", "Al", "As", "Al", "As", "Al", "As", "Al", "As", "Al", "As", "Al", "As", "Al", "As", "Al", "As", "Al", "As", "Al", "As", "Al", "As", "Al", "As", "Ga", "As", "Si", "Ge", "Ge", "Ge", "Ge", "Ge", "Ge", "Ge", "Ge", "Ge", "Ge", "Ge", "Ge", "Ge", "Ge", "Ge", "Ge", "Ge", "Ge", "Ge", "Ge", "Ge", "Ge", "Ge", "Ge", "Ge", "Ge", "Ge", "Ge", "Ge", "Ge", "Ge", "Si", "Ge", "Ge", "Ge", "Ge", "Ge", "Ge", "Ge", "Ge", "Ge", "Ge", "Ge", "Ge", "Ge", "Ge", "Ge", "Ge", "Ge", "Ge", "Ge", "Ge", "Ge", "Ge", "Ge", "Ge", "Ge", "Ge", "Ge", "Ge", "Ge", "Ge", "Ge"], "positions_A": [[0.001, 0.001, 1.002], [7.991, 1.41, 3.009], [1.998, 2.827, 3.009], [1.998, 4.238, 1.002], [0.001, 0.001, 5.017], [7.992, 1.412, 7.022], [1.998, 2.827, 7.022], [1.998, 4.238, 5.017], [7.99, 5.653, 1.004], [0.0, 7.062, 3.009], [1.998, 8.478, 3.009], [1.998, 9.888, 1.004], [7.99, 5.653, 5.015], [0.003, 7.061, 7.022], [1.998, 8.481, 7.022], [1.998, 9.888, 5.015], [3.995, 0.001, 1.002], [3.997, 1.41, 3.009], [5.994, 2.827, 3.009], [5.994, 4.237, 1.003], [3.995, 0.001, 5.017], [3.996, 1.412, 7.022], [5.994, 2.827, 7.022], [5.994, 4.237, 5.016], [3.997, 5.653, 1.004], [3.995, 7.062, 3.009], [5.994, 8.475, 3.009], [5.994, 9.889, 1.006], [3.997, 5.653, 5.015], [3.993, 7.061, 7.022], [5.994, 8.477, 7.022], [5.994, 9.889, 5.013], [0.001, 0.001, 9.027], [7.991, 1.41, 11.034], [1.998, 2.827, 11.034], [1.998, 4.238, 9.027], [0.001, 0.001, 13.042], [7.992, 1.412, 15.047], [1.998, 2.827, 15.047], [1.998, 4.238, 13.042], [7.99, 5.653, 9.029], [0.0, 7.062, 11.034], [1.998, 8.478, 11.034], [1.998, 9.888, 9.029], [7.99, 5.653, 13.04], [0.003, 7.061, 15.047], [1.998, 8.481, 15.047], [1.998, 9.888, 13.04], [3.995, 0.001, 9.027], [3.997, 1.41, 11.034], [5.994, 2.827, 11.034], [5.994, 4.237, 9.028], [3.995, 0.001, 13.042], [3.996, 1.412, 15.047], [5.994, 2.827, 15.047], [5.994, 4.237, 13.041], [3.997, 5.653, 9.029], [3.995, 7.062, 11.034], [5.994, 8.475, 11.035], [5.994, 9.889, 9.031], [3.997, 5.653, 13.04], [3.993, 7.061, 15.047], [5.994, 8.477, 15.047], [5.994, 9.889, 13.038], [7.992, 11.301, 17.047], [-0.0, 1.39, 19.014], [1.993, 2.818, 19.037], [1.998, 4.239, 17.047], [0.0, 11.301, 21.036], [7.992, 1.39, 23.058], [1.993, 2.818, 23.035], [1.993, 4.232, 21.036], [0.0, 5.65, 17.047], [7.992, 7.065, 19.042], [1.993, 8.483, 19.037], [1.97, 9.913, 17.047], [7.992, 5.65, 21.036], [0.0, 7.065, 23.03], [1.993, 8.483, 23.035], [1.997, 9.89, 21.036], [3.996, 11.301, 17.047], [3.996, 1.414, 19.041], [5.999, 2.818, 19.037], [5.994, 4.239, 17.047], [3.996, 11.302, 21.036], [3.996, 1.414, 23.031], [5.999, 2.818, 23.035], [5.999, 4.232, 21.036], [3.996, 5.651, 17.047], [3.996, 7.071, 19.038], [5.998, 8.483, 19.037], [6.021, 9.913, 17.047], [3.996, 5.65, 21.036], [3.996, 7.071, 23.034], [5.998, 8.483, 23.035], [5.994, 9.89, 21.036], [7.992, 11.301, 25.025], [-0.0, 1.39, 26.991], [1.993, 2.818, 27.015], [1.998, 4.239, 25.025], [0.0, 11.301, 29.013], [7.992, 1.39, 31.036], [1.993, 2.818, 31.012], [1.993, 4.232, 29.013], [0.0, 5.65, 25.025], [7.992, 7.065, 27.019], [1.993, 8.483, 27.015], [1.97, 9.913, 25.025], [7.992, 5.65, 29.013], [0.0, 7.065, 31.008], [1.993, 8.483, 31.012], [1.997, 9.89, 29.013], [3.996, 11.301, 25.025], [3.996, 1.414, 27.018], [5.999, 2.818, 27.015], [5.994, 4.239, 25.025], [3.996, 11.302, 29.013], [3.996, 1.414, 31.008], [5.999, 2.818, 31.012], [5.999, 4.232, 29.013], [3.996, 5.651, 25.025], [3.996, 7.071, 27.015], [5.998, 8.483, 27.015], [6.021, 9.913, 25.025], [3.996, 5.65, 29.013], [3.996, 7.071, 31.012], [5.998, 8.483, 31.012], [5.994, 9.89, 29.013]]}, "superlattice_after_relaxing": {"cell_A": [[7.992, 0.0, 0.0], [0.0, 11.302, 0.0], [0.0, 0.0, 32.005]], "symbols": ["Al", "As", "Al", "As", "Al", "As", "Al", "As", "Al", "As", "Al", "As", "Al", "As", "Al", "As", "Al", "As", "Al", "As", "Al", "As", "Al", "As", "Al", "As", "Al", "As", "Al", "As", "Ga", "As", "Al", "As", "Al", "As", "Al", "As", "Al", "As", "Al", "As", "Al", "As", "Al", "As", "Al", "As", "Al", "As", "Al", "As", "Al", "As", "Al", "As", "Al", "As", "Al", "As", "Al", "As", "Ga", "As", "Si", "Ge", "Ge", "Ge", "Ge", "Ge", "Ge", "Ge", "Ge", "Ge", "Ge", "Ge", "Ge", "Ge", "Ge", "Ge", "Ge", "Ge", "Ge", "Ge", "Ge", "Ge", "Ge", "Ge", "Ge", "Ge", "Ge", "Ge", "Ge", "Ge", "Ge", "Ge", "Si", "Ge", "Ge", "Ge", "Ge", "Ge", "Ge", "Ge", "Ge", "Ge", "Ge", "Ge", "Ge", "Ge", "Ge", "Ge", "Ge", "Ge", "Ge", "Ge", "Ge", "Ge", "Ge", "Ge", "Ge", "Ge", "Ge", "Ge", "Ge", "Ge", "Ge", "Ge"], "positions_A": [[0.0, -0.042, 1.007], [7.992, 1.325, 3.043], [1.998, 2.735, 3.023], [1.998, 4.18, 1.034], [0.001, -0.08, 5.042], [7.992, 1.333, 7.041], [1.998, 2.748, 7.024], [1.998, 4.159, 5.021], [7.992, 5.608, 1.014], [0.0, 6.978, 3.045], [1.998, 8.386, 3.023], [1.998, 9.832, 1.033], [7.99, 5.571, 5.04], [0.004, 6.983, 7.038], [1.998, 8.402, 7.023], [1.998, 9.809, 5.019], [3.996, -0.042, 1.013], [3.997, 1.326, 3.046], [5.994, 2.735, 3.022], [5.994, 4.181, 1.033], [3.996, -0.081, 5.042], [3.996, 1.334, 7.037], [5.994, 2.747, 7.023], [5.994, 4.157, 5.02], [3.996, 5.608, 1.012], [3.996, 6.977, 3.044], [5.994, 8.385, 3.024], [5.994, 9.832, 1.035], [3.998, 5.571, 5.04], [3.993, 6.983, 7.039], [5.994, 8.4, 7.026], [5.994, 9.811, 5.018], [0.001, -0.078, 9.041], [7.992, 1.333, 11.049], [1.998, 2.748, 11.021], [1.998, 4.16, 9.022], [-0.001, -0.096, 13.045], [7.992, 1.333, 15.057], [1.997, 2.78, 15.046], [1.997, 4.154, 13.019], [7.99, 5.573, 9.037], [0.0, 6.982, 11.039], [1.999, 8.394, 11.019], [1.998, 9.81, 9.023], [7.989, 5.563, 13.037], [-0.004, 7.015, 15.019], [1.992, 8.446, 15.048], [1.999, 9.804, 13.011], [3.996, -0.079, 9.034], [3.996, 1.334, 11.037], [5.994, 2.746, 11.02], [5.995, 4.158, 9.022], [3.998, -0.092, 13.03], [3.995, 1.357, 15.014], [5.995, 2.779, 15.048], [5.995, 4.15, 13.018], [3.998, 5.573, 9.038], [3.996, 6.98, 11.043], [5.994, 8.393, 11.024], [5.994, 9.812, 9.029], [3.999, 5.566, 13.046], [4.0, 7.028, 15.027], [6.0, 8.466, 15.079], [5.993, 9.803, 13.015], [7.995, 11.336, 17.071], [-0.003, 1.484, 18.996], [1.991, 2.915, 19.033], [1.998, 4.268, 17.001], [-0.0, 11.387, 21.017], [7.991, 1.472, 23.042], [1.992, 2.902, 23.037], [1.993, 4.313, 21.038], [-0.001, 5.675, 17.082], [7.993, 7.16, 19.027], [1.993, 8.581, 19.036], [1.959, 9.941, 17.003], [7.992, 5.733, 21.019], [0.0, 7.148, 23.016], [1.993, 8.567, 23.036], [1.996, 9.974, 21.038], [3.991, 11.32, 17.081], [3.996, 1.512, 19.024], [5.999, 2.917, 19.036], [5.993, 4.267, 17.003], [3.995, 11.387, 21.018], [3.996, 1.497, 23.017], [5.999, 2.902, 23.037], [5.998, 4.315, 21.039], [3.996, 5.677, 17.084], [3.993, 7.168, 19.023], [5.998, 8.574, 19.037], [6.029, 9.949, 17.015], [3.995, 5.733, 21.019], [3.995, 7.155, 23.02], [5.998, 8.566, 23.035], [5.994, 9.974, 21.037], [7.992, 11.386, 25.007], [-0.0, 1.472, 26.971], [1.992, 2.903, 27.021], [1.998, 4.323, 25.028], [0.0, 11.402, 28.996], [7.992, 1.438, 31.04], [1.999, 2.848, 30.963], [1.995, 4.335, 29.014], [-0.0, 5.736, 25.014], [7.992, 7.151, 27.008], [1.993, 8.571, 27.022], [1.969, 9.998, 25.027], [7.992, 5.752, 29.008], [0.0, 7.087, 31.052], [1.999, 8.496, 30.964], [1.998, 9.989, 29.022], [3.996, 11.386, 25.012], [3.996, 1.498, 27.006], [6.0, 2.903, 27.021], [5.993, 4.323, 25.028], [3.996, 11.403, 29.009], [3.996, 1.438, 31.051], [5.993, 2.848, 30.962], [5.996, 4.335, 29.014], [3.996, 5.737, 25.012], [3.996, 7.16, 26.999], [5.999, 8.571, 27.021], [6.022, 9.998, 25.026], [3.996, 5.752, 28.998], [3.996, 7.084, 31.047], [5.993, 8.496, 30.965], [5.994, 9.989, 29.022]]}, "run_times": ["r²SCAN+rVV10 relaxation of a strained layer in VASP, 2 runs (32 atoms): 489 to 2,545 s each on 16 vCPUs (AMD EPYC).", "r²SCAN and HSE06 levels of a strained layer in VASP, 2 runs (32 atoms): 595 to 3,695 s each on 16 vCPUs (AMD EPYC).", "r²SCAN levels of a strained layer, without and with spin–orbit coupling, in VASP, 2 runs (32 atoms): 236 to 859 s each on 16 vCPUs (AMD EPYC, Intel Xeon).", "r²SCAN relaxation of the superlattice in VASP (128 atoms): 1,478 s on 60 vCPUs (Intel Xeon)."]}